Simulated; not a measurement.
{"material": "amorphous SiO₂/largely crystalline HfO₂ with an oxide layer of 75% Ca and 25% Ti", "family": "dipole layers between amorphous silica and largely crystalline hafnia", "design": {"dopant": "Ti", "codopant": "Ca", "share": 75}, "added_cations_1e14_per_cm2": {"Ca": 5.44, "Ti": 1.81}, "method": "Learned potentials made this structure. NEP89 quenched the two films, and PET-MAD relaxed them, and then, with every mass set to 25 u, melted the middle of the stack at 5000 K, held it at 3200 K for 4.5 ps, cooled it to 1400 K in 9 ps and then to 100 K, and relaxed it. r²SCAN at 500 eV (PAW, Γ point, dipole correction) then relaxed it for up to 12 steps, towards 0.12 eV/Å. Atoms tagged 0 stayed where the potentials put them, and those tagged 2 moved as one body. The undoped stacks' and crystalline oxides' values were calculated beforehand in the DFT code, with the same PAW files. A threshold shift is the vacuum step of a blank, which is the same stack with a layer of HfO₂, less this stack's.", "check_against_measurements": "This method missed its check: for six elements, differences between mean shifts were 0.32 V off, where 0.25 was allowed and predicting no change gives 0.44. That supports a large change's direction, and not its size. The other quantities are unchecked. No measured shift was compared for Ca. Measured with Ti alone, in other stacks: about +0.25 V for 1 nm of its oxide (Maeng et al., Applied Physics Letters 96, 082905, 2010).", "limits": "There is no silicon channel, gate metal or fixed charge, and the layer was put at the interface by hand. The potentials have no explicit long-range electrostatics. PET-MAD's energies favour large dipoles more than r²SCAN's do, so it probably exaggerates differences between layers. The slab's free faces can set its gap. The melt's height is fixed by an assumed volume for each oxide, which the added thickness mostly repeats.", "note": "This is one small glass. Its step scatters from glass to glass by 0.6 to 1.2 V, depending on the layer, so only the mean of many is a prediction. A state's shares are as the DFT code divides it among the atoms, and another division would give other shares.", "zero_of_the_shifts": "The blank only adds HfO₂ to HfO₂, which should shift nothing, yet its vacuum step lies 0.26 ± 0.05 V from that of the stack with no layer, for an unknown cause. So the zero of these shifts is unsure by about that much, and those from the blank were mostly more negative than the measured ones.", "threshold_shift_of_all_cells_V": {"mean": -0.563, "standard_error": 0.072, "cells": 128, "mean_from_the_stack_with_no_layer": -0.298}, "r2SCAN": {"vacuum_step_hafnia_less_silica_eV": -1.787, "slab_gap_eV": 3.605, "highest_filled_state_shares": {"Si": 0.04, "O": 0.94, "Hf": 0.0, "Ca": 0.01, "Ti": 0.0}, "lowest_empty_state_shares": {"Si": 0.0, "O": 0.24, "Hf": 0.1, "Ca": 0.01, "Ti": 0.64}, "threshold_shift_V": 0.414, "largest_force_left_eV_per_angstrom": 0.111, "dopants": {"Ca": {"effective_coordination_number": 4.79, "oxygen_bond_angstrom": 2.361, "share_of_its_oxygens_on_Si": 0.44, "share_of_its_oxygens_on_Hf": 0.59}, "Ti": {"effective_coordination_number": 4.17, "oxygen_bond_angstrom": 1.88, "share_of_its_oxygens_on_Si": 0.0, "share_of_its_oxygens_on_Hf": 0.8}}, "Si_O_Si_bridges": 42, "oxygens_on_one_Si": 12, "O_O_bonds": 0}, "structure_from_the_learned_potentials": {"cell_angstrom": [10.5, 10.5, 29.0], "elements": "Si Si Si O Si O Si O O O O Si Si Si Si O O Si O Si Si O O Si O Si O O Si O O Si O Si O Si Si O Si Si Si O O O O O O O O Si O O O O Si O O O O O O O O O O O O O O O O O O Hf Hf O O O O O O O O O Hf O O O O O O O O Hf O O O Hf O Hf O O Hf O Hf Hf Hf O O O Hf O O Hf Hf O O Hf O O Hf Hf O O O Hf Hf O O Hf Hf O Hf O O O O Hf Hf O O Hf O O Ca Ca O Ca Ca Ti Ti O O Ca O O O O O O O Ca", "tags": "101111000111011101011101101001101000010001110000010101001001000001010111211112112111222122212111221211221122222222112222112121111211212112121221111111111111111111", "positions_angstrom": [[3.567, 6.057, 11.179], [4.583, 10.281, 6.319], [5.641, 3.57, 13.049], [9.711, 10.162, 12.29], [2.442, 10.017, 16.49], [8.163, 3.849, 10.328], [7.96, 3.932, 8.705], [3.571, 0.845, 5.561], [2.392, 4.998, 7.823], [5.114, 5.089, 13.312], [6.064, 6.984, 9.855], [7.281, 7.393, 10.854], [2.43, 1.911, 6.078], [5.601, 6.627, 13.024], [4.208, 3.345, 10.424], [2.793, 0.74, 15.496], [4.439, 0.126, 7.922], [2.21, 0.581, 11.368], [9.932, 1.533, 7.578], [8.514, 3.691, 11.907], [9.733, 0.969, 11.309], [7.374, 8.891, 11.322], [4.771, 2.489, 9.1], [0.29, 8.907, 11.992], [4.562, 4.937, 10.506], [3.667, 1.329, 8.724], [3.018, 6.829, 9.892], [2.744, 3.464, 5.65], [8.448, 7.494, 6.876], [7.063, 6.562, 12.307], [0.785, 1.305, 11.011], [3.612, 7.319, 6.606], [0.044, 7.828, 13.138], [7.721, 10.218, 6.138], [0.664, 5.128, 5.958], [2.115, 6.365, 8.655], [6.062, 6.389, 8.345], [9.178, 2.207, 12.144], [2.249, 4.91, 6.198], [8.604, 1.15, 8.431], [9.87, 1.815, 5.974], [2.648, 3.156, 10.526], [1.792, 9.589, 11.973], [8.646, 6.672, 10.314], [9.361, 3.34, 5.636], [0.924, 1.578, 5.509], [7.606, 2.42, 8.246], [9.434, 7.773, 8.154], [8.337, 8.736, 5.836], [9.945, 7.265, 9.57], [4.711, 6.505, 7.485], [1.024, 10.317, 17.288], [7.852, 10.403, 7.75], [5.025, 2.819, 11.767], [9.651, 4.77, 6.38], [9.295, 4.494, 7.953], [0.621, 6.197, 9.286], [6.132, 10.405, 5.792], [3.072, 6.178, 5.55], [9.582, 4.736, 12.436], [4.128, 8.732, 6.02], [7.008, 7.414, 7.57], [8.808, 6.131, 6.046], [6.715, 4.896, 8.334], [2.352, 7.602, 7.616], [0.047, 8.474, 10.456], [8.712, 0.802, 5.394], [2.407, 5.584, 12.18], [2.51, 1.845, 7.705], [8.922, 0.786, 9.954], [7.237, 3.585, 12.912], [2.832, 1.348, 12.655], [8.704, 1.67, 23.532], [8.981, 6.899, 19.411], [3.446, 0.451, 19.353], [9.304, 9.741, 17.923], [6.779, 10.302, 17.332], [8.674, 3.42, 21.578], [9.275, 3.661, 15.42], [4.938, 5.184, 19.957], [1.019, 8.656, 23.606], [2.193, 5.343, 19.169], [4.615, 8.442, 19.953], [7.062, 5.254, 15.21], [4.828, 5.158, 22.062], [8.707, 8.662, 23.542], [8.671, 10.409, 21.586], [9.967, 5.152, 19.971], [5.948, 3.411, 21.766], [3.458, 1.662, 23.544], [8.676, 6.92, 21.576], [5.751, 7.533, 14.334], [0.704, 6.914, 21.776], [2.342, 5.966, 17.01], [0.63, 5.782, 15.671], [2.125, 3.939, 16.917], [3.459, 8.653, 23.532], [7.418, 6.911, 23.158], [7.234, 2.764, 18.554], [10.084, 5.166, 22.063], [3.602, 2.551, 18.496], [9.239, 7.138, 17.483], [7.412, 3.416, 23.158], [3.424, 6.892, 21.584], [2.73, 7.449, 19.569], [0.262, 10.369, 19.269], [10.084, 8.661, 22.075], [3.418, 10.415, 21.587], [3.419, 3.402, 21.578], [3.457, 5.149, 23.538], [10.084, 1.664, 22.07], [1.017, 1.664, 23.6], [1.014, 5.164, 23.596], [7.415, 10.413, 23.166], [10.472, 8.506, 16.674], [2.061, 9.35, 19.662], [0.696, 3.414, 21.78], [2.168, 10.409, 23.176], [6.268, 8.659, 23.59], [0.697, 10.411, 21.792], [1.807, 3.43, 18.85], [8.916, 3.483, 19.372], [6.263, 5.162, 23.587], [10.074, 8.601, 20.041], [8.704, 5.17, 23.529], [5.492, 6.096, 15.935], [5.33, 3.479, 18.974], [1.916, 8.713, 15.636], [10.394, 3.398, 17.958], [2.167, 6.905, 23.169], [5.837, 6.918, 19.091], [8.745, 8.719, 15.526], [4.827, 1.663, 22.068], [3.508, 6.125, 15.423], [6.265, 1.668, 23.591], [5.179, 1.437, 19.966], [3.95, 6.872, 18.04], [4.835, 8.657, 22.065], [3.121, 2.202, 14.349], [5.943, 10.412, 21.782], [9.59, 1.582, 19.895], [2.168, 3.41, 23.167], [5.95, 6.908, 21.767], [1.318, 7.467, 17.952], [2.248, 7.191, 13.813], [9.006, 5.851, 14.308], [3.129, 0.518, 10.057], [7.863, 9.041, 13.43], [7.262, 0.276, 19.585], [0.426, 3.93, 15.863], [7.656, 8.851, 17.217], [3.623, 10.043, 17.584], [7.379, 8.298, 19.254], [1.127, 3.784, 11.982], [1.681, 1.42, 19.57], [7.466, 5.54, 19.22], [6.325, 7.416, 17.149], [4.395, 7.181, 12.084], [1.465, 3.272, 14.38], [5.111, 2.771, 14.382], [5.402, 4.434, 17.223], [7.111, 3.244, 16.036]]}, "structure_after_r2SCAN": {"cell_angstrom": [10.5, 10.5, 29.0], "elements": "Si Si Si O Si O Si O O O O Si Si Si Si O O Si O Si Si O O Si O Si O O Si O O Si O Si O Si Si O Si Si Si O O O O O O O O Si O O O O Si O O O O O O O O O O O O O O O O O O Hf Hf O O O O O O O O O Hf O O O O O O O O Hf O O O Hf O Hf O O Hf O Hf Hf Hf O O O Hf O O Hf Hf O O Hf O O Hf Hf O O O Hf Hf O O Hf Hf O Hf O O O O Hf Hf O O Hf O O Ca Ca O Ca Ca Ti Ti O O Ca O O O O O O O Ca", "tags": "101111000111011101011101101001101000010001110000010101001001000001010111211112112111222122212111221211221122222222112222112121111211212112121221111111111111111111", "positions_angstrom": [[3.573, 5.998, 11.185], [4.583, 10.281, 6.319], [5.758, 3.463, 13.074], [9.757, 10.124, 12.309], [2.728, 9.935, 16.439], [8.171, 3.823, 10.326], [7.96, 3.932, 8.705], [3.571, 0.845, 5.561], [2.392, 4.998, 7.823], [5.218, 4.96, 13.435], [6.041, 7.016, 9.834], [7.289, 7.238, 10.857], [2.43, 1.911, 6.078], [5.695, 6.471, 12.991], [4.242, 3.306, 10.453], [3.021, 0.693, 15.483], [4.439, 0.126, 7.922], [2.283, 0.418, 11.348], [9.932, 1.533, 7.578], [8.588, 3.681, 11.884], [9.813, 0.912, 11.29], [7.432, 8.669, 11.502], [4.771, 2.489, 9.1], [0.301, 8.829, 12.019], [4.595, 4.896, 10.542], [3.667, 1.329, 8.724], [3.033, 6.787, 9.903], [2.744, 3.464, 5.65], [8.448, 7.494, 6.876], [7.014, 6.194, 12.111], [0.876, 1.162, 10.987], [3.612, 7.319, 6.606], [0.118, 7.765, 13.191], [7.721, 10.218, 6.138], [0.664, 5.128, 5.958], [2.115, 6.365, 8.655], [6.062, 6.389, 8.345], [9.384, 2.241, 12.073], [2.249, 4.91, 6.198], [8.604, 1.15, 8.431], [9.87, 1.815, 5.974], [2.69, 3.094, 10.576], [1.836, 9.432, 11.937], [8.636, 6.565, 10.233], [9.361, 3.34, 5.636], [0.924, 1.578, 5.509], [7.606, 2.42, 8.246], [9.434, 7.773, 8.154], [8.337, 8.736, 5.836], [9.932, 7.222, 9.556], [4.711, 6.505, 7.485], [1.341, 10.221, 17.285], [7.852, 10.403, 7.75], [5.056, 2.774, 11.8], [9.651, 4.77, 6.38], [9.295, 4.494, 7.953], [0.628, 6.182, 9.28], [6.132, 10.405, 5.792], [3.072, 6.178, 5.55], [9.629, 4.749, 12.422], [4.128, 8.732, 6.02], [7.008, 7.414, 7.57], [8.808, 6.131, 6.046], [6.715, 4.896, 8.334], [2.352, 7.602, 7.616], [-0.014, 8.408, 10.496], [8.712, 0.802, 5.394], [2.405, 5.524, 12.17], [2.51, 1.845, 7.705], [8.958, 0.759, 9.951], [7.345, 3.412, 12.908], [2.979, 1.113, 12.626], [9.082, 1.526, 23.465], [9.365, 6.761, 19.345], [3.814, 0.314, 19.278], [9.626, 9.631, 17.918], [7.075, 10.172, 17.325], [9.051, 3.277, 21.511], [9.548, 3.577, 15.381], [5.322, 5.031, 19.897], [1.397, 8.512, 23.538], [2.544, 5.187, 19.086], [4.989, 8.284, 19.884], [7.347, 5.176, 15.17], [5.206, 5.014, 21.995], [9.085, 8.518, 23.474], [9.049, 10.265, 21.519], [10.347, 5.012, 19.902], [6.326, 3.267, 21.698], [3.836, 1.518, 23.477], [9.054, 6.776, 21.509], [6.05, 7.42, 14.24], [1.081, 6.77, 21.709], [2.651, 5.832, 16.942], [0.949, 5.65, 15.618], [2.464, 3.794, 16.817], [3.837, 8.509, 23.465], [7.795, 6.767, 23.091], [7.583, 2.636, 18.478], [10.461, 5.022, 21.996], [3.969, 2.41, 18.409], [9.586, 7.019, 17.411], [7.79, 3.272, 23.091], [3.802, 6.748, 21.517], [3.098, 7.313, 19.493], [0.627, 10.241, 19.25], [10.462, 8.517, 22.008], [3.796, 10.271, 21.52], [3.797, 3.258, 21.511], [3.835, 5.005, 23.471], [10.462, 1.52, 22.003], [1.395, 1.52, 23.533], [1.392, 5.02, 23.529], [7.793, 10.269, 23.099], [10.765, 8.443, 16.628], [2.444, 9.217, 19.602], [1.074, 3.27, 21.712], [2.546, 10.265, 23.108], [6.646, 8.515, 23.523], [1.075, 10.267, 21.725], [2.168, 3.281, 18.744], [9.261, 3.368, 19.299], [6.64, 5.018, 23.52], [10.471, 8.438, 19.976], [9.082, 5.026, 23.462], [5.776, 6.008, 15.895], [5.685, 3.336, 18.898], [2.148, 8.678, 15.558], [10.733, 3.266, 17.869], [2.545, 6.762, 23.102], [6.209, 6.754, 19.039], [9.004, 8.656, 15.533], [5.205, 1.519, 22.001], [3.783, 6.141, 15.377], [6.643, 1.525, 23.524], [5.544, 1.298, 19.899], [4.312, 6.705, 17.98], [5.213, 8.513, 21.998], [3.309, 2.075, 14.245], [6.321, 10.268, 21.714], [9.961, 1.467, 19.833], [2.546, 3.266, 23.1], [6.327, 6.764, 21.7], [1.677, 7.355, 17.873], [2.388, 7.128, 13.784], [9.308, 5.823, 14.356], [3.173, 0.446, 10.024], [7.89, 9.024, 13.558], [7.631, 0.163, 19.527], [0.705, 3.802, 15.825], [7.972, 8.73, 17.218], [3.946, 9.916, 17.491], [7.748, 8.133, 19.222], [1.131, 3.699, 11.968], [2.056, 1.29, 19.517], [7.858, 5.381, 19.151], [6.67, 7.291, 17.104], [4.417, 7.057, 12.163], [1.666, 3.156, 14.298], [5.296, 2.606, 14.387], [5.718, 4.335, 17.174], [7.403, 3.152, 15.95]]}, "run_times": ["melt and quench of 2 cells with the learned potential PET-MAD, 64 runs (162 atoms): 3,599 to 6,695 s each on 4 vCPUs (AMD EPYC, Intel Xeon).", "r²SCAN relaxation, 128 runs (162 atoms): 122 to 796 s each on 16 vCPUs (AMD EPYC, Intel Xeon).", "HSE06 single point, 4 runs (162 atoms): 448 to 781 s each on 16 vCPUs (AMD EPYC, Intel Xeon)."]}